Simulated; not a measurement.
{"formula": "NaI", "space_group": "Fm-3m", "property": "relaxed structure and ground state", "method": {"name": "optB86b-vdW", "program": "VASP 6.6.1", "in_general": "The crystal is relaxed with density functional theory in VASP, a plane-wave PAW code, using optB86b-vdW, a nonlocal van der Waals functional, with spin. DFT starts from a learned potential's guess (PET-MAD or PET-OMat) where that lies near the starting structure, and from the starting structure too where the guess goes far. A few collinear magnetic orders are tried wherever a moment survives, and the relaxation keeps the starting symmetry unless such an order lowers it. All this is at 0 K, for perfectly ordered crystals, without zero-point energy, spin–orbit coupling or a Hubbard U. VASP gives the energies, forces and stresses, and our own optimiser moves the atoms and the cell, with the stress corrected for the finite cutoff.", "caveats": ["Spin–orbit coupling, which is left out, may narrow this gap. In our tests on 207 iodides, pooled over methods from PBE and r²SCAN to hybrids and G₀W₀, it took 0.2 eV off the gap in the median, and up to 0.5."]}, "values": {"volume_Å3_per_atom": 33.31, "density_g_per_cm3": 3.74, "formation_energy_eV_per_atom": -1.317, "band_gap_eV": 3.7, "least_direct_gap_eV": 3.7, "magnetic_order": "none"}, "structure": {"cell": {"a": 6.435}, "sites": [["Na", "4a", 0, 0, 0], ["I", "4b", 0.5, 0.5, 0.5]], "relaxed_in": "optB86b-vdW", "starting_structure": "a measured one from the Crystallography Open Database", "before_relaxation": {"space_group": "Fm-3m", "cell": {"a": 6.473}, "sites": [["Na", "4a", 0, 0, 0], ["I", "4b", 0.5, 0.5, 0.5]]}}, "measured": ["Measured at an unlisted temperature: a = 6.473 Å (Wyckoff, Crystal Structures, volume 1, 1963; COD 9008681). The relaxed volume is 1.8% smaller."], "notes_on_the_results": {"notes": ["Relaxed NaI: space group Fm-3m, 2 atoms in the primitive cell, 33.31 Å³ per atom, 3.74 g/cm³", "Neighbours: Na has 6 I at 3.22 Å [NaI₆ octahedron]. I has 6 Na at 3.22 Å.", "Formation energy: −1.317 eV per atom, from bcc Na (space group Im-3m) and solid I₂ (space group Cmce).", "Magnetism: no moments survive from a start with parallel spins.", "Band gap (optB86b-vdW): 3.70 eV, direct, at Γ. Spin–orbit coupling, which is left out, may narrow this gap. In our tests on 207 iodides, pooled over methods from PBE and r²SCAN to hybrids and G₀W₀, it took 0.2 eV off the gap in the median, and up to 0.5."]}, "run_times": {"this_calculation": ["VASP, optB86b-vdW single point, 2 runs (2 atoms): 8 s (4×4×4 k-mesh, spin-polarised, light settings) and 9 s (7×7×7 k-mesh) on 16 vCPUs.", "The learned potential PET-OMat, finite-difference Hessian to precondition DFT's relaxation (2 atoms): 10 s on 4 vCPUs (AMD EPYC).", "VASP, optB86b-vdW relaxation (2 atoms, 4×4×4 k-mesh, 3 steps): 25 s on 16 vCPUs (Intel Xeon).", "VASP, optB86b-vdW single point with band energies (2 atoms, 5×5×5 k-mesh, bands at 49 k-points): 15 s on 16 vCPUs (AMD EPYC).", "Together these used 16 vCPU-minutes."]}}